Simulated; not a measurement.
{"formula": "Sc2Rh2Au", "space_group": "P4/mbm", "property": "relaxed structure and formation energy", "method": {"name": "r²SCAN", "program": "dft", "known_error": "On alloys and other crystals with few anions or none in our tests, it missed measured formation enthalpies by 0.05 eV per atom and volumes by 1.5% on average. Its competing phases and elements may have used any of our builds. Put on one zero, their energies agreed within 0.13 meV per atom in nine of ten, but about one magnetic run in fifty ended in another state."}, "notes": ["The values with spin–orbit coupling rest on a further run, with no atom moved. All the others leave it out.", "The hull is built from a list of measured and predicted phases of these elements, in the same method. Most of those were relaxed by a learned potential and then loosely by DFT, which in a few left the potential's cell as it was.", "In our tests the cohesive energies of 22 transition metals missed by 0.4 eV per atom on average, and a compound carries its elements' errors in proportion.", "The states at the Fermi level are averaged over about 0.1 eV.", "The formation energy is relative to hcp Sc (ferromagnetic in r²SCAN, unlike the real metal; the moments lower that metal by about 40 meV per Sc atom), fcc Rh and fcc Au.", "Our list of phases has no other structure of this formula, so none was compared."], "structure": {"cell": {"a": 7.173, "c": 3.377}, "sites": [["Sc", "4g", 0.167, 0.667, 0], ["Rh", "4h", 0.3639, 0.8639, 0.5], ["Au", "2b", 0, 0, 0.5]], "relaxed_in": "r²SCAN", "before_relaxation": {"source": "a calculated one from the Alexandria database", "space_group": "P4/mbm", "cell": {"a": 7.386, "c": 3.234}, "sites": [["Sc", "4g", 0.1652, 0.6652, 0], ["Rh", "4h", 0.364, 0.864, 0.5], ["Au", "2b", 0, 0, 0.5]]}}, "values": {"formation_energy_eV_per_atom": -0.832, "energy_above_hull_meV_per_atom": 102, "cohesive_energy_eV_per_atom": 5.3, "band_gap_eV": 0.0, "states_at_fermi_level_per_eV_per_atom": 0.51, "unenhanced_sommerfeld_coefficient_mJ_per_K2_per_mol_of_atoms": 1.2, "density_g_per_cm3": 9.42, "volume_Å3_per_atom": 17.37, "magnetic_order": "none", "formation_energy_with_spin_orbit_eV_per_atom": -0.834, "band_gap_with_spin_orbit_eV": 0.0, "states_at_fermi_level_with_spin_orbit_per_eV_per_atom": 0.52, "dimensions_of_bonding": 3, "is_polar": false, "nearest_neighbours_Å": {"Sc–Rh": 2.62, "Rh–Au": 2.79}, "neighbours": {"Sc": "6 Rh (2 at 2.62 and 4 at 2.76 Å), 4 Au at 3.16 Å and 3 Sc (2 at 3.38 and 1 at 3.39 Å)", "Rh": "6 Sc (2 at 2.62 and 4 at 2.76 Å), 1 Rh at 2.76 Å and 2 Au at 2.79 Å", "Au": "4 Rh at 2.79 Å, 8 Sc at 3.16 Å and 2 Au at 3.38 Å"}, "lowest_mixture_of_other_formulas": [{"formula": "Sc5Rh6Au", "space_group": "Immm", "share_of_atoms": 0.8, "formation_energy_eV_per_atom": -0.949, "structure_is_by_analogy": true}, {"formula": "ScAu2", "space_group": "I4/mmm", "share_of_atoms": 0.2, "formation_energy_eV_per_atom": -0.874, "structure_is_from": "the Materials Project"}], "energy_above_that_mixture_meV_per_atom": 102}, "notes_on_the_results": {"notes": ["DFT reaches this structure both by itself and after a learned potential has taken the relaxation's first steps. No distortion of lower symmetry was looked for, except any that an order of spins or orbitals brings, so the crystal may be unstable against one.", "No lower state came from starting with parallel spins."]}, "run_times": {"relaxation_and_ground_state": ["The learned potential PET-MAD, first guess at the structure, which DFT may not use (10 atoms): 13 s on 4 vCPUs (AMD EPYC).", "r²SCAN single point, 15 runs: from 6 s (10 atoms, 192 k-points, light settings) to 27 s (20 atoms, 96 k-points, spin-polarised, light settings) on 4 vCPUs (AMD EPYC), summing to 3.3 min.", "r²SCAN single point (20 atoms, 96 k-points, spin-polarised, light settings): 9 s on 16 vCPUs (AMD EPYC).", "r²SCAN relaxation, 3 runs (10 atoms): from 11 s (216 k-points, 3 steps) to 19 s (216 k-points, 6 steps) on 4 vCPUs (AMD EPYC), summing to 42 s.", "r²SCAN relaxation (10 atoms, 500 k-points, 6 steps): 19 s on 16 vCPUs (Intel Xeon).", "r²SCAN single point with band energies (10 atoms, 252 k-points, bands at 148 k-points): 6 s on 16 vCPUs (AMD EPYC).", "r²SCAN single point with density of states (10 atoms, 108 k-points, 864-point k-mesh for the density of states): 11 s on 4 vCPUs (AMD EPYC).", "r²SCAN+SOC single point with density of states (10 atoms, 108 k-points, 864-point k-mesh for the density of states): 12 s on 16 vCPUs (AMD EPYC).", "Together these used 30 vCPU-minutes."]}}